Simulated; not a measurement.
{"formula": "LaYMg", "space_group": "I4mm", "property": "electric field gradients and quadrupole couplings", "method": {"name": "r²SCAN", "program": "dft", "known_error": "In our tests on 74 crystals, none a known magnet or with a U, 83 quadrupole couplings lay typically 10% from the measured ones, but small ones can be far off, and in four salts with nearly degenerate d orbitals Fe's Mössbauer splittings were mostly 1.6 to 3 times too large."}, "notes": ["The gradients are for atoms at rest. Vzz is the tensor's principal value of largest size. A coupling is the size of eQVzz/h, for the isotope's tabulated quadrupole moment Q (Stone, IAEA, INDC(NDS)-0833, 2021).", "The gradients are those of the magnetic state, whose order, uneven filling of the orbitals or slight distortion can give a site a gradient or an asymmetry that the structure's symmetry forbids. Where it makes a site's atoms differ, the largest is given. An NQR line leaves out the hyperfine field of that order, which would split it.", "The remaining notes are on the crystal's structure and ground state.", "r²SCAN can give a metal moments that are too large, or that the real one lacks, and can choose the wrong order."], "caution": "Some of these results are doubtful; see the notes after them.", "structure": {"cell": {"a": 3.79, "c": 13.312}, "sites": [["La", "2a", 0, 0, 0], ["Y", "2a", 0, 0, 0.3125], ["Mg", "2a", 0, 0, 0.667]], "relaxed_in": "r²SCAN", "starting_structure": "a calculated one from the Alexandria database"}, "values": {"sites": {"La": {"Vzz_1e21_V_per_m2": -7.19, "asymmetry": 0.0, "Vzz_axis": "along c", "isotope": "139La", "quadrupole_coupling_size_MHz": 35.8, "highest_NQR_line_MHz": 7.67}, "Y": {"Vzz_1e21_V_per_m2": 2.3, "asymmetry": 0.0}, "Mg": {"Vzz_1e21_V_per_m2": -0.12, "asymmetry": 0.0, "isotope": "25Mg", "quadrupole_coupling_size_MHz": 0.601, "highest_NQR_line_MHz": 0.18}}}, "ground_state": {"method": "r²SCAN", "program": "dft", "energy_above_hull_meV_per_atom": 29, "magnetic_order": "ferromagnetic", "kind_of_order_is_decided_in_this_method": false}, "notes_on_the_results": {"notes": ["At Y and Mg, a coarser mesh of k-points may change the gradient by up to a quarter, or by 0.04 × 10²¹ V/m² where it is small.", "The remaining notes are on the crystal's structure and ground state.", "The magnetic order is undecided, since the lowest states are too close to rank with confidence."]}, "run_times": {"this_property": ["r²SCAN single point with electric field gradients, 2 runs (3 atoms, spin-polarised): 42 s (4,096 k-points) and 94 s (10,800 k-points) on 16 vCPUs (AMD EPYC)."]}}